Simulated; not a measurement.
{"reaction": "Cd(OEt)2 → CdH(OEt) + MeCHO", "what": "β-Hydride elimination from OEt in diethoxocadmium, in the gas", "ligands": {"OEt": "ethoxo"}, "about": "Each species is calculated as one uncharged molecule in vacuum, in its lowest form found, whatever its form in a real solid, liquid or vapour. Molecules are chosen to fill series, and some have never been made.", "series": ["β-Hydride elimination from OEt in M(OEt)2, in the gas", "β-Hydride elimination from X in CdX2, in the gas"], "method": {"program": "The DFT code, in Gaussian basis sets, with all electrons and scalar relativity (X2C).", "structures": "Shapes, conformers and spins were searched with the learned potential OrbMol-v2. The lowest few of each spin were then relaxed in PBE0-D3(BJ), which also gave the harmonic vibrations. That used x2c-TZVPPall on C and H, and the energies' basis on other atoms.", "energies": "Single points on those structures, each with a search for lower electronic states, in x2c-TZVPPall (quadruple zeta from K on) with added diffuse functions, and with no counterpoise correction. Open shells are unrestricted, and so is a singlet where that lowers it. Each species has the spin that is lowest in ωB97M-V, which is the main method. ωB97M(2) is a double hybrid.", "CCSD(T)": "On restricted Hartree–Fock orbitals, in x2c-TZVPPall, plus MP2's change on going to x2c-QZVPPall with added diffuse functions. Hf to Hg instead have cc-pwCVTZ-PP and cc-pwCVQZ-PP, with core potentials. The valence is correlated, with any shells just under it, and the rest is frozen. It isn't extrapolated to a complete basis.", "thermal_terms": "An ideal gas at 1 bar, of rigid rotors with PBE0-D3(BJ)'s unscaled harmonic vibrations. The entropy of modes under about 100 cm⁻¹ is damped by Grimme's formula. Only one conformer counts, so entropies and free energies of floppy molecules are rough. All the methods share these terms, and the spin–orbit shift.", "charges_and_bond_orders": "Intrinsic charges and spin populations come from the DFT code's own form of intrinsic atomic orbitals, and bond orders are Wiberg–Mayer indices in similar orbitals.", "spin_orbit_coupling": "Its shift is that of self-consistent two-component PBE0, in a triple-zeta basis with spin–orbit core potentials on heavy atoms. A light degenerate radical has its first-order lowering instead, and a free F, Cl or Br atom has its hydride's shift plus that lowering (an atom's from the DFT code's built-in PBE atom)."}, "check_against_measurements": "This kind of step is unchecked, as the check had no such case. On 16 measured enthalpies of reductive elimination (of H2, CH4, SiH4 or a halogen, mostly from groups 13 and 14), ωB97M-V is off by a mean of 11 kJ/mol (3.7%), and passes the marks that were set beforehand.", "check_of_the_search": "Of 139 random reactions that were searched again, with 2.5 times the effort and other random starts, 0 of 263 species and 2 of 32 saddles came out over 4 kJ/mol lower. The largest fall in a barrier was 41 kJ/mol (13%). The reaction enthalpies moved by a mean of 0.1 kJ/mol (0.04%). That leaves out 1 whose repeat hadn't ended.", "products_less_reactants": {"enthalpy_at_298_K_kJ_per_mol": {"ωB97M-V": 44.7, "PBE0-D3(BJ)": 53.2, "r²SCAN-D4": 53.3, "ωB97M(2)": 48.8, "CCSD(T)": 50.6}, "agreement": "The 5 values agree on its sign. They span 9 kJ/mol, or 19% of ωB97M-V's.", "its_parts_kJ_per_mol": {"ωB97M-V electronic energy": 64.1, "spin–orbit shift": -0.1, "PBE0-D3(BJ) zero-point energy": -20.7, "heating to 298 K": 1.3}, "PBE0-D3(BJ)_entropy_at_298_K_J_per_mol_K": 177, "ωB97M-V_Gibbs_energy_at_1_bar_kJ_per_mol": {"298 K": -8, "500 K": -47, "700 K": -85}, "D3(BJ)_dispersion's_part_of_PBE0's_value_kJ_per_mol": 8.3}, "barrier": {"path": "One step, in the reactant's spin, in which a hydrogen moves from the ligand's β carbon to the centre, through a four-membered ring. No other mechanism was searched, and one may be faster.", "search": "It's the lowest found in 32 tries with the learned potential OrbMol-v2, refined in PBE0-D3(BJ). Only the potential's own saddle, which lies close by, was followed downhill to both sides.", "check_against_measurements": "This reaction counts as unchecked, as the check had too few cases like it. A check on 9 measured activation energies (of β-hydride elimination from alkyls of B, Al and Ga, and of the decay of SiH4, Si2H6 and GeH4) missed its marks, as only 5 gave a saddle in PBE0. With ωB97M-V added for such saddles, 9 of the same cases give one, and ωB97M-V is off by a mean of 10 kJ/mol (6.3%), and most on Si2H6, whose saddle lies under its products. Its changes between like molecules are 83% off, and too few are clear for a verdict.", "from_the_separate_reactants_to_the_saddle_without_tunnelling": {"enthalpy_at_298_K_kJ_per_mol": {"ωB97M-V": 135.0, "PBE0-D3(BJ)": 133.5, "r²SCAN-D4": 127.2, "ωB97M(2)": 139.1, "CCSD(T)": 140.4}, "agreement": "The 5 values agree on its sign. They span 13 kJ/mol, or 10% of ωB97M-V's.", "its_parts_kJ_per_mol": {"ωB97M-V electronic energy": 151.9, "spin–orbit shift": 0.0, "PBE0-D3(BJ) zero-point energy": -16.2, "heating to 298 K": -0.7}, "PBE0-D3(BJ)_entropy_at_298_K_J_per_mol_K": -5, "ωB97M-V_Gibbs_energy_at_1_bar_kJ_per_mol": {"298 K": 136, "500 K": 137, "700 K": 137}, "D3(BJ)_dispersion's_part_of_PBE0's_value_kJ_per_mol": -0.1}, "saddle_in_PBE0-D3(BJ)": {"imaginary_wavenumber_cm⁻¹": 692, "breaking": [{"bond": "C–H", "length_Å": 1.497, "order": 0.5}, {"bond": "Cd–O", "length_Å": 2.254, "order": 0.11}], "forming": [{"bond": "Cd–H", "length_Å": 1.824, "order": 0.2}], "moving_hydrogen's_intrinsic_charge_e": -0.28, "centre's_intrinsic_charge_e": 1.43, "atoms_Å": "Cd 0.000 0.000 0.000; C 3.433 -0.845 -0.179; C 2.162 -1.016 0.610; O 1.773 -0.066 1.390; H 3.468 0.132 -0.659; H 4.257 -0.898 0.540; H 3.563 -1.634 -0.920; H 2.011 -2.055 0.950; H 1.235 -1.227 -0.545; C -0.590 3.027 0.924; C -1.807 2.131 0.832; O -1.664 1.073 -0.078; H -0.337 3.431 -0.060; H -0.762 3.865 1.605; H 0.277 2.473 1.306; H -2.666 2.724 0.489; H -2.061 1.761 1.836"}}, "rates": {"method": "Transition-state theory for this one path, with no tunnelling or recrossing. It's capped where the step or its reverse would outrun the collisions of hard spheres 5 Å across. It's the forward rate alone, in the high-pressure limit, so a small molecule at a reactor's pressure can be far slower, and a surface far faster. The rates aren't checked against measurements, and an error of 10 kJ/mol changes one 8-fold at 300 °C. The methods share their entropies, whose error can be tenfold too, and isn't in the spread.", "200 °C": {"log10_of_the_rate_per_s": {"ωB97M-V": -2.1, "PBE0-D3(BJ)": -1.9, "r²SCAN-D4": -1.2, "ωB97M(2)": -2.5, "CCSD(T)": -2.7}, "spread_across_methods_in_powers_of_ten": 1.4, "in_ωB97M-V": {"set_by": "the saddle", "ΔH_kJ_per_mol": 135, "log10_of_the_prefactor_of_exp(−ΔH/RT)_per_s": 12.8}}, "300 °C": {"log10_of_the_rate_per_s": {"ωB97M-V": 0.6, "PBE0-D3(BJ)": 0.7, "r²SCAN-D4": 1.3, "ωB97M(2)": 0.2, "CCSD(T)": 0.1}, "spread_across_methods_in_powers_of_ten": 1.2, "in_ωB97M-V": {"set_by": "the saddle", "ΔH_kJ_per_mol": 135, "log10_of_the_prefactor_of_exp(−ΔH/RT)_per_s": 12.9}}, "400 °C": {"log10_of_the_rate_per_s": {"ωB97M-V": 2.5, "PBE0-D3(BJ)": 2.6, "r²SCAN-D4": 3.1, "ωB97M(2)": 2.2, "CCSD(T)": 2.1}, "spread_across_methods_in_powers_of_ten": 1.0, "in_ωB97M-V": {"set_by": "the saddle", "ΔH_kJ_per_mol": 135, "log10_of_the_prefactor_of_exp(−ΔH/RT)_per_s": 13.0}}}, "species": [{"species": "Cd(OEt)2", "name": "diethoxocadmium", "formula": "C4H10CdO2", "spin": "singlet", "starts_relaxed": {"by the learned potential": 36, "by DFT, until clearly higher": 3}, "in_PBE0-D3(BJ)": {"bonds_to_the_centre": [{"ligand": "OEt", "count": 2, "distances_Å": {"Cd–O": 1.965}, "bond_order": 0.48, "relaxed_force_constant_N_per_m": 280, "ligand's_intrinsic_charge_e": -0.68}], "angles_degrees": {"O–Cd–O": [173]}, "centre's_charge_e": {"intrinsic": 1.36, "Bader": 1.17}, "dipole_moment_D": 1.76, "highest_filled_level_eV": -7.12, "orbital_gap_eV": 5.97, "zero_point_energy_kJ_per_mol": 364.2, "entropy_at_298_K_J_per_mol_K": 425, "strongest_harmonic_infrared_bands_[cm⁻¹,km/mol]": [[586, 74], [1150, 315], [2970, 215], [3019, 105], [3087, 101]], "atoms_Å": "Cd 0.000 0.000 0.000; C 2.134 -1.772 -1.649; C 2.599 -1.349 -0.270; O 1.558 -1.031 0.609; H 1.445 -2.617 -1.580; H 1.619 -0.947 -2.158; H 2.975 -2.065 -2.282; H 3.302 -0.508 -0.369; H 3.163 -2.175 0.184; C -2.288 -0.260 -2.261; C -2.653 0.639 -1.096; O -1.549 1.141 -0.398; H -1.778 -1.166 -1.910; H -3.176 -0.584 -2.810; H -1.625 0.260 -2.955; H -3.333 0.096 -0.422; H -3.214 1.502 -1.477"}}, {"species": "CdH(OEt)", "name": "ethoxohydridocadmium", "formula": "C2H6CdO", "spin": "singlet", "starts_relaxed": {"by the learned potential": 32, "by DFT, until clearly higher": 2}, "in_PBE0-D3(BJ)": {"bonds_to_the_centre": [{"ligand": "H", "count": 1, "distances_Å": {"Cd–H": 1.643}, "bond_order": 0.68, "relaxed_force_constant_N_per_m": 213, "ligand's_intrinsic_charge_e": -0.42}, {"ligand": "OEt", "count": 1, "distances_Å": {"Cd–O": 1.97}, "bond_order": 0.37, "relaxed_force_constant_N_per_m": 277, "ligand's_intrinsic_charge_e": -0.74}], "angles_degrees": {"H–Cd–O": [175]}, "centre's_charge_e": {"intrinsic": 1.16, "Bader": 0.88}, "dipole_moment_D": 1.32, "highest_filled_level_eV": -6.92, "orbital_gap_eV": 6.34, "zero_point_energy_kJ_per_mol": 197.8, "entropy_at_298_K_J_per_mol_K": 340, "strongest_harmonic_infrared_bands_[cm⁻¹,km/mol]": [[454, 57], [474, 56], [1171, 185], [1904, 122], [2971, 106]], "atoms_Å": "Cd 0.000 0.000 0.000; H -0.972 -1.321 -0.081; C 0.327 2.423 2.038; C 1.393 2.473 0.961; O 1.212 1.551 -0.069; H 0.494 3.180 2.808; H -0.664 2.596 1.607; H 0.325 1.446 2.536; H 2.377 2.322 1.430; H 1.408 3.483 0.527"}}, {"species": "MeCHO", "name": "acetaldehyde", "formula": "C2H4O", "smiles": "CC=O", "spin": "singlet"}], "run_times": ["search over shapes, conformers and spins, with the learned potential OrbMol-v2, 3 runs (7 to 17 atoms): 18 to 93 s each on 4 vCPUs (AMD EPYC).", "PBE0-D3(BJ) relaxations and vibrations, in the DFT code (17 atoms): 319 s on 8 vCPUs (AMD EPYC).", "single points in four functionals, with PBE0's charges and bond orders, in the DFT code, 2 runs (17 atoms): 94 to 123 s each on 8 vCPUs (AMD EPYC).", "PBE0-D3(BJ) relaxations and vibrations, in the DFT code, 2 runs (7 to 10 atoms): 23 to 137 s each on 4 vCPUs (AMD EPYC).", "single points in four functionals, with PBE0's charges and bond orders, in the DFT code, 2 runs (7 to 10 atoms): 18 to 72 s each on 4 vCPUs (AMD EPYC).", "PBE0 single points without and with spin–orbit coupling, in the DFT code, 4 runs (7 to 17 atoms): 4 to 18 s each on 4 vCPUs (AMD EPYC).", "CCSD(T) in a triple-zeta basis, and MP2 in a quadruple-zeta one, in the DFT code, 3 runs (10 to 17 atoms): 38 to 445 s each on 16 vCPUs (AMD EPYC).", "CCSD(T) in a triple-zeta basis, and MP2 in a quadruple-zeta one, in the DFT code (7 atoms): 10 s on 4 vCPUs (AMD EPYC).", "search for the saddle point, with the learned potential OrbMol-v2 (17 atoms): 402 s on 4 vCPUs (AMD EPYC).", "PBE0-D3(BJ) saddle search and vibrations, in the DFT code (17 atoms): 162 s on 8 vCPUs (AMD EPYC)."]}